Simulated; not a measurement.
{"material": "amorphous Fe₅₉Co₂₃B₁₂Al₆", "nominal_atomic_percent": {"Al": 6.0, "B": 12.0, "Co": 23.0, "Fe": 59.0}, "how_its_cells_were_made": "The learned potential PET-OMat-S 1.0 cooled 4 melts of about 100 atoms (starting temperature 2600 to 2800 K) at 72 to 76 K/ps, with its pressure corrected to DFT's, to 45% of their starting temperature, and then to 300 K in a few ps. VASP, in r²SCAN at one k-point, with collinear spin from a ferromagnetic start, then relaxed each glass's atoms and volume at 0 K. So fast a quench leaves more disorder than a real glass has, and the composition may really crystallise or unmix.", "cell": "Number 2 of 4. One cell's values scatter about the glass's.", "atoms_in_the_cell": {"Al": 6, "B": 12, "Co": 24, "Fe": 60}, "structure": {"method": "A learned potential's quench, relaxed in r²SCAN by VASP.", "cubic_cell_side_angstrom": 10.421, "positions_angstrom": {"Al": [[10.04, 1.25, 0.83], [5.9, 4.32, 5.15], [9.82, 1.53, 6.71], [6.75, 3.3, 9.14], [5.93, 9.03, 7.12], [3.87, 0.44, 3.85]], "B": [[0.38, 8.3, 1.08], [6.34, 1.28, 1.45], [2.17, 9.38, 6.46], [1.42, 6.42, 9.43], [0.02, 8.7, 4.21], [9.55, 4.07, 7.14], [7.64, 5.64, 1.89], [2.94, 7.52, 3.95], [4.26, 6.03, 7.51], [8.03, 9.26, 2.18], [4.08, 9.14, 0.84], [2.95, 2.14, 6.72]], "Co": [[8.05, 10.07, 6.21], [1.12, 7.62, 2.85], [9.72, 5.07, 2.64], [6.23, 8.56, 4.75], [10.39, 3.61, 0.62], [3.79, 4.6, 0.93], [7.96, 7.55, 6.19], [9.79, 6.82, 4.63], [4.96, 6.69, 3.84], [8.62, 8.27, 8.24], [6.33, 9.65, 0.93], [2.28, 7.94, 0.31], [3.46, 6.22, 5.56], [4.39, 0.65, 1.51], [8.82, 5.3, 0.25], [5.9, 6.88, 8.57], [8.17, 0.86, 2.3], [0.7, 5.05, 6.05], [7.12, 1.15, 7.78], [6.23, 5.25, 0.13], [5.2, 2.48, 7.29], [4.27, 8.72, 2.78], [7.12, 9.65, 9.09], [9.94, 2.53, 2.92]], "Fe": [[10.1, 0.52, 4.43], [4.99, 7.16, 0.9], [0.88, 5.96, 0.98], [3.96, 8.83, 5.34], [7.81, 3.24, 1.31], [0.74, 9.84, 10.11], [10.09, 6.74, 7.23], [1.63, 1.37, 3.02], [9.85, 3.38, 5.05], [5.73, 4.82, 2.46], [5.25, 1.02, 9.59], [9.98, 7.29, 9.85], [4.89, 8.81, 9.42], [2.17, 5.83, 7.67], [5.96, 2.33, 3.32], [7.45, 6.31, 4.0], [5.85, 0.69, 5.61], [0.75, 2.07, 9.29], [8.4, 5.23, 5.83], [1.51, 0.4, 7.83], [10.32, 9.27, 6.3], [9.42, 0.11, 8.62], [3.58, 6.39, 9.58], [3.49, 4.16, 6.61], [7.43, 7.34, 0.0], [5.82, 6.61, 6.19], [7.97, 1.6, 4.7], [1.85, 0.87, 5.55], [3.6, 8.02, 7.52], [1.44, 5.55, 3.9], [8.86, 9.4, 0.33], [3.7, 4.57, 3.87], [0.04, 4.89, 8.87], [1.7, 3.87, 2.16], [2.37, 1.91, 0.64], [1.36, 8.3, 8.3], [7.64, 3.14, 6.66], [2.11, 4.27, 9.8], [1.54, 7.51, 5.66], [6.27, 10.27, 3.24], [9.09, 7.32, 2.05], [10.2, 9.74, 2.42], [2.2, 9.82, 1.74], [4.21, 2.43, 5.11], [3.26, 2.34, 8.77], [7.92, 3.91, 3.65], [8.05, 5.59, 8.36], [1.24, 3.19, 7.31], [8.43, 8.87, 4.15], [1.87, 9.43, 4.18], [3.12, 6.35, 2.19], [1.85, 3.13, 4.75], [6.66, 7.75, 2.42], [4.66, 4.45, 8.77], [3.87, 0.23, 7.23], [3.04, 10.31, 9.76], [7.68, 1.24, 10.24], [3.74, 2.66, 2.56], [9.03, 2.87, 8.88], [5.32, 2.91, 0.69]]}}, "density": {"method": "The volume that VASP's r²SCAN gave after the learned potential's quench.", "known_error": "Against 31 measured amorphous metals it was 3% high on average, and its root-mean-square error in a change was 9%.", "g_per_cm3": 7.42}}